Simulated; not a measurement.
{"formula": "C6H5Cu2N5", "space_group": "P2_1/c", "property": "point defect", "of": {"defect": "N vacancy", "site": ["N", "4e", 0.3568, 0.6671, 0.8827]}, "method": {"name": "HSE06 supercell at one k-point, with the atoms held where r²SCAN+rVV10 left them after a search in PBEsol, and corrected for its size", "program": "VASP 6.6.1, with our DFT code for the band gap and the permittivities, and pydefect 0.10.1 for the correction", "known_error": "Seven anion vacancies' levels were 0.5 eV from measured ones on average."}, "notes": ["Only the nearest neighbours are listed, so longer bonds may be left out.", "The remaining notes are on the crystal's structure and ground state.", "The gap in r²SCAN+rVV10 is typically 20 to 30% too narrow, by our tests."], "caution": "Some of these results are doubtful; see the notes after them.", "structure": {"cell": {"a": 7.113, "b": 14.735, "c": 7.484, "beta": 92.36}, "sites": [["Cu", "4e", 0.0194, 0.0655, 0.0911], ["Cu", "4e", 0.4738, 0.0586, 0.6077], ["C", "4e", 0.0729, 0.7432, 0.9536], ["C", "4e", 0.1616, 0.0416, 0.8727], ["C", "4e", 0.1812, 0.6637, 0.935], ["C", "4e", 0.3242, 0.6731, 0.3616], ["C", "4e", 0.3388, 0.0466, 0.372], ["C", "4e", 0.4298, 0.7493, 0.8457], ["N", "4e", 0.1051, 0.239, 0.4923], ["N", "4e", 0.1456, 0.6749, 0.4137], ["N", "4e", 0.2089, 0.068, 0.2793], ["N", "4e", 0.2876, 0.0591, 0.7822], ["N", "4e", 0.3568, 0.6671, 0.8827], ["H", "4e", 0.1224, 0.5977, 0.9645], ["H", "4e", 0.1507, 0.1802, 0.4384], ["H", "4e", 0.1654, 0.2025, 0.9527], ["H", "4e", 0.382, 0.607, 0.3317], ["H", "4e", 0.4262, 0.2484, 0.1958]], "relaxed_in": "r²SCAN+rVV10", "starting_structure": "a measured one from the Crystallography Open Database"}, "values": {"host_band_gap_eV": 3.0, "stable_charges": [0, -1], "transition_levels": [{"charges": "0/-1", "above_valence_band_eV": 2.23, "below_conduction_band_eV": 0.77}]}, "ground_state": {"method": "r²SCAN+rVV10", "program": "our DFT code", "energy_above_hull_meV_per_atom": 219, "magnetic_order": "none"}, "notes_on_the_results": {"notes": ["Charges from +3 to −1 were calculated, in a supercell of 144 atoms whose images lie 10.1 Å apart. There, at one mean-value k-point, away from Γ, VASP relaxed 16 defect structures with PBEsol, and then, with r²SCAN+rVV10, the best at each charge that the defect held. A relaxation stops, often at its first step in the second functional, once it is predicted to gain under 4 meV more in the first or 8 meV in the second, and that gain is counted. One that runs out of steps may have up to 50 meV left. The size correction (after Kumagai and Oba) uses a static permittivity of 3.9 to 5.3 by axis. Of three sites it is on the one that is lowest at a charge of +1, by 0.26 and 1.13 eV in PBEsol. Its other charges were started only there, and on another site its levels may differ. Of the five sites that N has, only three were calculated.", "VASP then ran HSE06 on three of the defect's structures and on the perfect cell, with the atoms held. Those are the states that were stable in r²SCAN or might become so, and the hybrid hasn't tested any other charge. The valence-band top is the perfect cell's highest level, moved by r²SCAN's step from its k-point to the true top, and the gap of 3.0 eV is HSE06's by our DFT code.", "As the Fermi level rises through the gap, the defect's charge goes from 0 to −1. (0/−1) lies 2.23 eV above the valence-band top and 0.77 eV below the conduction-band bottom. No positive state was found to be stable in the gap (though the crossing (+1/0) lies only 0.02 eV inside the valence band).", "Counting from the valence-band top, the study from r²SCAN+rVV10's energies, in the same gap, has (+1/0) at 0.34 eV; (0/−1) at 2.17 eV. Not all of that study's levels are settled.", "At a charge of 0, with one unpaired electron and 85% of the atoms' spin on three C and one N, one H atom nearby moves 1.2 Å towards the site, and then has 1 C at 1.08 Å, and two C have formed a bond of 1.38 Å. At a charge of −1, one H atom nearby moves 1.0 Å towards the site, and then has 1 C at 1.09 Å, while 3 other H atoms move 0.5 to 0.6 Å towards the site, and two C have formed a bond of 1.42 Å.", "At a charge of +1, HSE06 leaves a force of 1.2 eV/Å, net of any in the perfect cell, on an atom of a localised state that misses being stable by 0.02 eV, so that state might gain up to some tenths of an eV by relaxing.", "HSE06 often makes so wide a gap too narrow, by a few tenths of an eV or, in the widest, by over 2 eV, so levels may lie further from one edge or both than is given, and one just inside the true gap may be missed.", "The remaining notes are on the crystal's structure and ground state.", "Its volume ends 7% smaller and its cell's c ends 7% shorter than in the measured structure from which it began."]}, "run_times": {"this_property": ["Our DFT code, r²SCAN single point, 2 runs (72 atoms): 12 s (12 k-points) and 21 s (48 k-points) on 16 vCPUs (AMD EPYC).", "Our DFT code, r²SCAN single point with band energies, 4 runs (72 atoms): from 20 s (12 k-points, bands at 29 k-points) to 31 s (12 k-points, bands at 40 k-points) on 16 vCPUs, summing to 1.8 min.", "Our DFT code, HSE06 single point with band energies (72 atoms, 12 k-points, bands at 2 k-points): 4.9 min on 32 vCPUs (Intel Xeon).", "Our DFT code, r²SCAN DFPT Γ-point phonons, permittivity and Born charges with their ground state (72 atoms, 24 k-points, further k-points of its own for the field's response): 14 min on 16 vCPUs (Intel Xeon).", "pydefect, finite-size charge corrections, 17 runs: 2 to 4 s each on 4 vCPUs, summing to 43 s.", "Its runs, timed or not, include those on the perfect crystal, and the semilocal search for the defect's structures."]}}